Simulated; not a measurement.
{"formula": "Rb2MgTiS4", "space_group": "I-4", "property": "effective masses", "method": {"name": "r²SCAN+rVV10 without spin–orbit coupling or phonons, as the bare bands' conductivity masses, averaged over each edge's carriers at 300 K", "program": "The DFT code and BoltzTraP2 26.3.1", "known_error": "We have no test on bands as narrow as its holes', whose masses depend strongly on the functional, and whose real carriers often hop as small polarons, while in our tests the electrons' masses of 12 semiconductors were 8% off HSE06's."}, "notes": ["A carrier's mass is the harmonic mean over directions.", "The distance to the next band is the least at one k-point, among the states within 0.1 eV of the edge.", "Coordinates of k are in the reciprocal axes of the conventional cell.", "The remaining notes are on the crystal's structure and ground state.", "The gap in r²SCAN+rVV10 is typically 20 to 30% too narrow, by our tests."], "values": {"electron_mass_mₑ": 2.1, "electron_masses_by_direction_mₑ": {"in the ab plane": 1.6, "along c": 5.6}, "electron_density_of_states_mass_mₑ": 2.4, "effective_density_of_conduction_states_at_300_K_per_cm3": 9.1e+19, "conduction_bottom_at": "zone-boundary point k = (0, 0, 1)", "distance_to_the_next_conduction_band_eV": 0.08, "hole_mass_mₑ": 6.4, "hole_masses_by_direction_mₑ": {"in the ab plane": 5.1, "along c": 13}, "hole_density_of_states_mass_mₑ": 15, "effective_density_of_valence_states_at_300_K_per_cm3": 1.4e+21, "valence_top_at": "near k = (0.25, 0.74, 0)", "distance_to_the_next_valence_band_eV": 0.0}, "structure": {"cell": {"a": 7.206, "c": 8.772}, "sites": [["Rb", "2a", 0, 0, 0], ["Rb", "2c", 0, 0.5, 0.25], ["Mg", "2b", 0, 0, 0.5], ["Ti", "2d", 0, 0.5, 0.75], ["S", "8g", 0.1425, 0.2711, 0.617]], "relaxed_in": "r²SCAN+rVV10", "starting_structure": "a calculated one from the Alexandria database"}, "ground_state": {"method": "r²SCAN+rVV10", "program": "dft", "energy_above_hull_meV_per_atom": 79, "magnetic_order": "none"}, "run_times": {"this_property": ["r²SCAN+rVV10 single point with band energies, 2 runs (8 atoms, 4×4×4 k-mesh): 6 s (bands at 1 k-point) and 13 s (bands at 36 k-points) on 4 vCPUs (Intel Xeon).", "r²SCAN+rVV10 single point with band energies, 4 runs (8 atoms, 4×4×4 k-mesh): from 7 s (bands at 238 k-points) to 17 s (bands at 320 k-points) on 16 vCPUs (Intel Xeon), summing to 42 s.", "BoltzTraP2, band interpolation and Boltzmann transport (8 atoms, 5 bands, 498 irreducible k-points): 7 s on 4 vCPUs (Intel Xeon).", "Together these used 13 vCPU-minutes."]}}